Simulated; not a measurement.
{"formula": "Pd12GaBi3", "space_group": "P4/mmm", "property": "orbital make-up of the electronic states", "method": {"name": "r²SCAN, with Löwdin's projections of the states", "program": "our DFT code", "known_error": "In our tests on 61 crystals, our DFT code and VASP agreed within 0.05 eV on a centre and 1 point on a share nine times in ten, but another choice of orbitals often changes a share by 10 to 60% of itself, and typically moves a centre by 0.1 eV, or by 0.3 for an early metal's d and 0.7 for a metal's p."}, "notes": ["Our DFT code projects the states on free atoms' orbitals, made orthogonal by Löwdin's method, and our own script averages over energy, so counts and shares are approximate.", "A shell's centre is the mean energy of the middle 80% of its filled states, over all its element's atoms, and its marks are the means around their 10% and 90% points. Its count includes its share of the bonds, so a formally empty shell has one too.", "Energies are from the Fermi level, and states are counted down to −12 eV, or −17 for Ga 4s, Ga 4p, Bi 6s and Bi 6p. A shell may have gaps between its marks, so its centre is a mean and needn't be a level. Weight in a distant band can pull a mark far out, and the centre too.", "Densities of states are of both spins, and are converged to about 5%, except beside narrow peaks and in dips. Those at the Fermi level are averaged over about 0.1 eV, so beside a steep edge they take in its tail.", "The rest of the states lies in shells that aren't named, such as most elements' outer s, or in no orbital, as between the atoms. Most metals' empty p shells aren't projected on, so their neighbours' counts and shares take in part of that weight.", "These states are calculated without spin–orbit coupling, which would split Bi 6p."], "values": {"filled_shells": {"Pd 4d": {"electrons_per_atom": 9.3, "centre_eV": -2.97, "lower_mark_eV": -4.8, "upper_mark_eV": -1.3}, "Ga 4s": {"electrons_per_atom": 1.3, "centre_eV": -6.69, "lower_mark_eV": -8.5, "upper_mark_eV": -1.1}, "Ga 4p": {"electrons_per_atom": 1.9, "centre_eV": -4.14, "lower_mark_eV": -6.0, "upper_mark_eV": -1.7}, "Bi 6s": {"electrons_per_atom": 1.7, "centre_eV": -11.53, "lower_mark_eV": -12.8, "upper_mark_eV": -2.7}, "Bi 6p": {"electrons_per_atom": 2.9, "centre_eV": -4.81, "lower_mark_eV": -6.3, "upper_mark_eV": -1.5}}, "states_at_the_fermi_level_per_eV_per_atom": 0.48, "mean_states_per_eV_per_atom_in_ranges_from_the_fermi_level": {"−1.5 to 0 eV": 0.71, "−0.3 to 0 eV": 0.28, "0 to 0.3 eV": 0.67, "0 to 1.5 eV": 0.45}, "shares_at_the_fermi_level_percent": {"Pd 4d": 55, "Bi 6p": 28, "Ga 4p": 2, "Bi 6s": 2, "Ga 4s": 1, "the rest": 12}, "states_at_the_fermi_level_per_eV_per_atom_of_its_element": {"Pd 4d": 0.35, "Ga 4s": 0.049, "Ga 4p": 0.17, "Bi 6s": 0.044, "Bi 6p": 0.71}}, "structure": {"cell": {"a": 4.068, "c": 16.03}, "sites": [["Pd", "1a", 0, 0, 0], ["Pd", "1b", 0, 0, 0.5], ["Pd", "2g", 0, 0, 0.2452], ["Pd", "4i", 0, 0.5, 0.1131], ["Pd", "4i", 0, 0.5, 0.3717], ["Ga", "1c", 0.5, 0.5, 0], ["Bi", "1d", 0.5, 0.5, 0.5], ["Bi", "2h", 0.5, 0.5, 0.239]], "relaxed_in": "r²SCAN", "starting_structure": "a calculated one from the Alexandria database"}, "ground_state": {"method": "r²SCAN", "program": "our DFT code", "energy_above_hull_meV_per_atom": 16, "magnetic_order": "none"}, "notes_on_the_results": {"notes": ["Within 1.5 eV of the Fermi level the density of states, per eV and atom and averaged over about 0.1 eV, is highest (1.51) at the lower end of that range. Within 1.5 eV of the Fermi level it is lowest (0.18) at −0.30 eV."]}, "run_times": {"this_property": ["Our DFT code, r²SCAN single point with density of states (16 atoms, 243 k-points, 1,024-point k-mesh for the density of states): 37 s on 16 vCPUs (AMD EPYC)."]}}